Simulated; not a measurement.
{"formula": "C7H13InO2", "space_group": "P-1", "property": "spin–orbit splittings at the band edges", "method": {"name": "r²SCAN with spin–orbit coupling", "program": "dft", "known_error": "In our tests on 11 semiconductors with no atom heavier than tellurium, r²SCAN's split-off energies were typically 5% under the measured ones (in Carrier and Wei, arXiv:cond-mat/0403409), while its gaps are usually too narrow, and its spin splittings have had only one test against measurement (Sakano et al., arXiv:1205.3005)."}, "notes": ["The bands, and so the gap, were made self-consistent with spin–orbit coupling, with no atom moved.", "The crystal has an inversion, which with time reversal keeps every level twofold, so no band's spins are split.", "Coordinates of k are in the reciprocal axes of the conventional cell.", "The remaining notes are on the crystal's structure and ground state.", "In a crystal of molecules, the gap in r²SCAN+rVV10 was typically 35 to 45% narrower than by G₀W₀ in our tests."], "values": {"r²SCAN_gap_without_the_coupling_eV": 3.08, "r²SCAN_gap_with_the_coupling_eV": 3.08, "valence_top_at": "zone-boundary point k = (0, 0, 0.5)", "conduction_bottom_at": "near k = (0.25, 0.42, −0.25)", "valence_spin_splitting_meV": 0, "valence_spin_splitting_coefficient_α_eV_Å": 0, "conduction_spin_splitting_meV": 0, "conduction_spin_splitting_coefficient_α_eV_Å": 0}, "structure": {"cell": {"a": 7.619, "b": 8.083, "c": 8.383, "alpha": 101.21, "beta": 112.09, "gamma": 106.96}, "sites": [["In", "2i", -0.005, 0.2406, 0.0047], ["H", "2i", 0.0566, 0.8754, 0.3937], ["H", "2i", 0.184, 0.6815, 0.5982], ["H", "2i", 0.2055, 0.4155, 0.8459], ["H", "2i", 0.2943, 0.2437, 0.9031], ["H", "2i", 0.2789, 0.043, 0.5939], ["H", "2i", 0.3177, 0.3347, 0.627], ["H", "2i", 0.2999, 0.9363, 0.3993], ["H", "2i", 0.4056, 0.6413, 0.7221], ["H", "2i", 0.3494, 0.7809, 0.959], ["H", "2i", 0.3802, 0.458, 0.0743], ["H", "2i", 0.3881, 0.7658, 0.1766], ["H", "2i", 0.4117, 0.9794, 0.139], ["H", "2i", 0.4017, 0.7558, 0.5605], ["C", "2i", 0.1718, 0.1358, 0.3637], ["C", "2i", 0.2198, 0.4679, 0.4359], ["C", "2i", 0.2047, -0.0089, 0.4447], ["C", "2i", 0.2402, 0.3133, 0.4823], ["C", "2i", 0.2489, 0.3523, 0.9502], ["C", "2i", 0.3097, 0.6467, 0.5903], ["C", "2i", 0.3275, 0.8301, 0.0777], ["O", "2i", 0.0831, 0.0819, 0.1875], ["O", "2i", 0.1285, 0.4688, 0.2756]], "relaxed_in": "r²SCAN+rVV10", "starting_structure": "a measured one from the Crystallography Open Database"}, "ground_state": {"method": "r²SCAN+rVV10", "program": "dft", "energy_above_hull_meV_per_atom": 166, "magnetic_order": "none"}, "notes_on_the_results": {"notes": ["Without the coupling, neither edge is a threefold level that lies clear of the other bands, so no split-off energy is given.", "The remaining notes are on the crystal's structure and ground state.", "Its volume ends 10% smaller than in the measured structure from which it began. The calculation leaves out thermal and zero-point expansion."]}, "run_times": {"this_property": ["r²SCAN single point, 2 runs (46 atoms): 8 s (3×3×3 k-mesh) and 20 s (96 k-points) on 16 vCPUs.", "r²SCAN single point with band energies, 3 runs (46 atoms, 3×3×3 k-mesh): from 12 s (bands at 60 k-points) to 18 s (bands at 124 k-points) on 16 vCPUs (Intel Xeon), summing to 42 s.", "r²SCAN+SOC single point with band energies (46 atoms, 3×3×3 k-mesh, with a search for the band edges over many further k-points): 27 s on 16 vCPUs (Intel Xeon).", "Together these used 26 vCPU-minutes."]}}